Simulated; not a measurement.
{"formula": "CeS", "space_group": "Fm-3m", "property": "band gap", "method": {"name": "HSE06, without phonons or spin–orbit coupling", "program": "dft", "known_error": "In our tests HSE06 left no gap in two magnets that are measured to have one of about 1 eV or more."}, "notes": ["The calculation keeps the crystal's symmetry, so it could miss a gap that needs orbitals or charges to order, or atoms to pair.", "The remaining notes are on the crystal's structure and ground state.", "r²SCAN leaves the 4f electron of trivalent Ce at the Fermi level, which can make an insulator a metal. A partly filled 4f shell has several states in r²SCAN, and a calculation can end in one that is up to 0.1 eV per atom above the lowest.", "r²SCAN can give a metal moments that are too large, or that the real one lacks, and can choose the wrong order."], "structure": {"cell": {"a": 5.808}, "sites": [["Ce", "4a", 0, 0, 0], ["S", "4b", 0.5, 0.5, 0.5]], "relaxed_in": "r²SCAN", "starting_structure": "a measured one from the Crystallography Open Database"}, "values": {"band_gap_eV": 0.0}, "measured": ["Measured: band gap 0 eV (cubic, metallic, no gap)."], "ground_state": {"method": "r²SCAN", "program": "dft", "energy_above_hull_meV_per_atom": 0, "band_gap_eV": 0.0, "magnetic_order": "antiferromagnetic"}, "run_times": {"this_property": ["HSE06 single point with band energies (8 atoms, 75 k-points, bands at 10 k-points, spin-polarised): 3.3 min on 16 vCPUs (AMD EPYC).", "PBEsol+U single point, 2 runs (8 atoms, 16 k-points, spin-polarised): 7 to 13 s each on 4 vCPUs (AMD EPYC).", "PBEsol+U search for the lowest filling of the orbitals (8 atoms, 16 k-points, spin-polarised, light settings): 23 s on 4 vCPUs (AMD EPYC).", "HSE06 single point with band energies, with its SCF unconverged, 2 runs (8 atoms, 75 k-points, bands at 10 k-points, spin-polarised): 2.1 to 3.4 min each on 16 vCPUs (AMD EPYC).", "Together these used 2.4 vCPU-hours."]}}